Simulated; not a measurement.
{"formula": "K2Co3Se4", "space_group": "Fmmm", "property": "refractive index and optical absorption", "method": {"name": "r²SCAN by independent particles, moved to HSE06's gap, without excitons, local fields, phonons or spin–orbit coupling", "program": "dft", "known_error": "We have no test on magnets, and in our tests on 54 other crystals with direct gaps over 1.2 eV, it missed the refractive index measured below the gap by 3% on average."}, "notes": ["In a magnet one shift for all transitions is crude, and those within an ion's own shell, which colour many such crystals, are missing.", "HSE06 can open a false gap in a magnetic chalcogenide, pnictide or intermetallic compound of V, Cr, Fe, Co or Ni that is really a metal, or make a real gap far too wide: in one of our tests three times the measured one.", "The onsets share the error of HSE06's gap. In our tests on 44 magnetic insulators of 3d metals, HSE06 missed the measured gap, mostly an edge of absorption, by 0.7 eV on average, and was usually too wide.", "The remaining notes are on the crystal's structure and ground state.", "r²SCAN can choose the wrong magnetic order, or give one to a crystal that really has none."], "caution": "The crystal's structure or ground state is in some doubt; see the notes after the results.", "structure": {"cell": {"a": 5.926, "b": 10.195, "c": 13.732}, "sites": [["K", "8i", 0, 0, 0.3495], ["Co", "4a", 0, 0, 0], ["Co", "8e", 0.25, 0.25, 0], ["Se", "16m", 0, 0.1663, 0.1149]], "relaxed_in": "r²SCAN", "starting_structure": "a calculated one from the Alexandria database"}, "values": {"refractive_index_at_long_wavelengths": 2.66, "electronic_permittivity": 7.07, "refractive_index_at_589_nm": 3.18, "refractive_index_at_589_nm_by_polarisation": {"along a": 3.35, "along b": 3.32, "along c": 2.84}, "birefringence_at_long_wavelengths": 0.274, "birefringence_at_589_nm": 0.51, "abbe_number": null, "onset_of_direct_absorption_at_1_per_μm_eV": 2.28, "onset_above_band_gap_eV": 0.37, "onset_of_direct_absorption_at_10_per_μm_eV": 2.63, "direct_absorption_at_589_nm_per_μm": 0, "efficiency_of_an_ideal_solar_cell_0.5_μm_thick_by_direct_absorption_percent": 14.3}, "ground_state": {"method": "r²SCAN", "program": "dft", "energy_above_hull_meV_per_atom": 72, "magnetic_order": "antiferromagnetic", "kind_of_order_is_decided_in_this_method": false}, "notes_on_the_results": {"notes": ["Every transition is moved up by 1.06 eV, which makes the least direct gap 2.19 eV, as in HSE06. The band gap in HSE06 is 1.91 eV, and without phonons nothing is absorbed between the two.", "The transition across r²SCAN's least direct gap is weak: its Kane energy 2|p|²/m is 0.01 eV, as a mean over polarisations (0.03 along a, 0.00 along b and 0.00 along c). The first transition at that point whose mean Kane energy is 1 eV or more lies 1.23 eV higher.", "The polarisations' onsets lie close together: their spread, from where one reaches 1 per μm to where all do, is 0.03 eV.", "Up to 9 eV, the mean ε₂, smoothed by 0.1 eV, has peaks of 15 at 2.9 eV, 6.3 at 4.7 eV, 7.0 at 5.3 eV and 4.9 at 7.3 eV.", "The mean index rises by 0.7442 from 656 to 486 nm, for an Abbe number of 2.9, which doesn't count, since the crystal absorbs at or near those wavelengths.", "Sunlight (AM1.5G) offers 16.7 mA/cm² above the band gap of 1.91 eV, of which a film 500 nm thick on a mirror, with no reflection at its front, absorbs 9.7 by direct transitions. With only the radiative loss of a perfect absorber with that gap, a film's efficiency would be 14.3%.", "The remaining notes are on the crystal's structure and ground state.", "The crystal lies 72 meV per atom above another structure of this formula, one from our own calculations in space group Ibam.", "The magnetic order is undecided, since the lowest states are too close to rank with confidence.", "The gap depends on the order: in r²SCAN and on the same k-points, another state, with a net moment of 3.0 μB per formula unit, has a gap that is 0.19 eV narrower.", "Without a U, the gap in r²SCAN of a compound with moments on an open d shell can be several times too narrow."]}, "run_times": {"this_property": ["HSE06 single point with band energies (18 atoms, 24 k-points, bands at 8 k-points, spin-polarised): 2.3 min on 16 vCPUs (Intel Xeon).", "r²SCAN single point with independent-particle optics (18 atoms, 96 k-points, 48-point k-mesh for the optics, 240 bands, k·p interpolation between the k-points, spin-polarised): 1.9 min on 16 vCPUs (Intel Xeon).", "r²SCAN single point with independent-particle optics (18 atoms, 96 k-points, 1 k-point for the optics, 57 empty bands, spin-polarised): 1.7 min on 16 vCPUs (Intel Xeon).", "Together these used 95 vCPU-minutes."]}}